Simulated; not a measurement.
{"formula": "LiI·H2O", "space_group": "Pmma", "property": "effective masses", "method": {"name": "r²SCAN+rVV10 without spin–orbit coupling or phonons, as the bare bands' conductivity masses, averaged over each edge's carriers at 300 K", "program": "The DFT code and BoltzTraP2 26.3.1", "known_error": "In our tests against HSE06 with spin–orbit coupling, r²SCAN's mean masses were 8% off for the electrons of 12 semiconductors and 13% off for the holes of nine, which were mostly too light."}, "notes": ["The layers lie in the ab plane.", "A carrier's mass is the harmonic mean over directions.", "The distance to the next band is the least at one k-point, among the states within 0.1 eV of the edge.", "Spin–orbit coupling on its heavy atoms can change the masses markedly.", "Coordinates of k are in the reciprocal axes of the conventional cell.", "The remaining notes are on the crystal's structure and ground state.", "The gap in r²SCAN+rVV10 is typically 20 to 30% too narrow, by our tests.", "With spin–orbit coupling a gap in r²SCAN+rVV10 is usually too narrow, so it needn't be nearer the real one than the gap without."], "values": {"electron_mass_mₑ": 0.47, "electron_masses_by_direction_mₑ": {"along c": 0.36, "along a": 0.51, "along b": 0.63}, "electron_mass_within_layers_mₑ": 0.57, "electron_density_of_states_mass_mₑ": 0.5, "effective_density_of_conduction_states_at_300_K_per_cm3": 8.8e+18, "conduction_bottom_at": "Γ", "distance_to_the_next_conduction_band_eV": 0.08, "hole_mass_mₑ": 0.9, "hole_masses_by_direction_mₑ": {"along a": 0.61, "along c": 0.73, "along b": 3.1}, "hole_mass_within_layers_mₑ": 1.0, "hole_density_of_states_mass_mₑ": 2.5, "effective_density_of_valence_states_at_300_K_per_cm3": 1e+20, "valence_top_at": "zone-boundary point k = (0.5, 0.5, 0.5)", "distance_to_the_next_valence_band_eV": 0.0}, "structure": {"cell": {"a": 6.273, "b": 4.313, "c": 5.595}, "sites": [["Li", "2a", 0, 0, 0], ["O", "2e", 0.25, 0, 0.234], ["H", "4k", 0.25, 0.1771, 0.343], ["I", "2f", 0.25, 0.5, 0.7431]], "relaxed_in": "r²SCAN+rVV10", "starting_structure": "a calculated one from the Materials Project"}, "ground_state": {"method": "r²SCAN+rVV10", "program": "dft", "energy_above_hull_meV_per_atom": 0, "magnetic_order": "none"}, "notes_on_the_results": {"notes": ["Two bands meet at the valence top, to within 5 meV."]}, "run_times": {"this_property": ["r²SCAN+rVV10 single point with band energies, 2 runs (10 atoms, 72 k-points): 6 s (bands at 1 k-point) and 8 s (bands at 72 k-points) on 4 vCPUs (AMD EPYC).", "r²SCAN+rVV10 single point with band energies, 5 runs (10 atoms, 72 k-points): from 4 s (bands at 320 k-points) to 7 s (bands at 292 k-points) on 16 vCPUs, summing to 28 s.", "BoltzTraP2, band interpolation and Boltzmann transport (10 atoms, 5 bands, 827 irreducible k-points): 29 s on 4 vCPUs (Intel Xeon).", "Together these used 10 vCPU-minutes."]}}